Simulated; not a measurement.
{"formula": "MgHfTeO6", "space_group": "P-31c", "property": "band gap", "method": {"name": "HSE06, without phonons or spin–orbit coupling, but for the values that name the coupling", "program": "dft", "known_error": "In our tests on crystals other than halides to which it gave 4 to 6 eV, HSE06 missed 14 measured band gaps by 0.4 eV on average, nearly always too narrow, and 28 edges of absorption by as much, either way."}, "notes": ["The change that spin–orbit coupling makes to the gap is from HSE06 made self-consistent with it."], "structure": {"cell": {"a": 5.253, "c": 8.971}, "sites": [["Mg", "2b", 0, 0, 0], ["Hf", "2c", "1/3", "2/3", 0.25], ["Te", "2d", "2/3", "1/3", 0.25], ["O", "12i", 0.0227, 0.3619, 0.6323]], "relaxed_in": "r²SCAN", "starting_structure": "a calculated one from the Alexandria database"}, "values": {"band_gap_eV": 4.74, "gap_type": "direct", "valence_top_at": "Γ", "conduction_bottom_at": "Γ", "least_direct_gap_eV": 4.74, "band_gap_with_spin_orbit_eV": 4.74, "least_direct_gap_with_spin_orbit_eV": 4.74}, "ground_state": {"method": "r²SCAN", "program": "dft", "energy_above_hull_meV_per_atom": 103, "band_gap_eV": 3.6, "band_gap_with_spin_orbit_eV": 3.61, "magnetic_order": "none"}, "run_times": {"this_property": ["HSE06 single point with band energies, 2 runs (18 atoms): 16 s (32 k-points, bands at 1 k-point) and 19 s (24 k-points, bands at 2 k-points) on 16 vCPUs (AMD EPYC).", "HSE06+SOC single point with band energies (18 atoms, 32 k-points, bands at 1 k-point): 64 s on 32 vCPUs (AMD EPYC).", "Together these used 43 vCPU-minutes."]}}